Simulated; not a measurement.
{"formula": "C17H18N2O", "space_group": "P-1", "property": "Bader charges", "method": {"name": "r²SCAN+rVV10, with Bader's analysis of the density", "program": "our DFT code", "known_error": "In our tests on over 100 crystals, our DFT code's and VASP's mean charges of an element differed by 0.01 e in the median, and by about 0.3 e at most, in perchlorates, where our DFT code's match a calculation with all the electrons."}, "notes": ["Sites are numbered by element in the order of the structure's list, and are given only where an element's atoms differ by 0.05 e or more.", "A Bader charge is not an oxidation state: in a salt it's usually smaller, and in an alloy it also counts how the atoms share the space.", "Our own script averages the atoms' charges, and gives any maximum of the density on a bond between two like atoms of a non-metal or metalloid to those atoms.", "The remaining notes are on the crystal's structure and ground state.", "In a crystal of molecules, the gap in r²SCAN+rVV10 was typically 35 to 45% narrower than by G₀W₀ in our tests."], "values": {"mean_charges_e": {"C": 0.17, "H": 0.05, "O": -1.19, "N": -1.29}, "charges_of_unlike_sites_e": {"C1": -0.01, "C2": 1.02, "C3": 0.76, "C4": 0.38, "C5": -0.05, "C6": 0.56, "C7": 0.54, "C8": -0.02, "C9": 0.0, "C10": -0.05, "C11": -0.05, "C12": -0.02, "C13": -0.03, "C14": -0.04, "C15": -0.03, "C16": -0.04, "C17": -0.02, "H1": 0.03, "H2": 0.05, "H3": 0.03, "H4": 0.02, "H5": 0.06, "H6": 0.04, "H7": 0.03, "H8": 0.06, "H9": 0.03, "H10": 0.07, "H11": 0.04, "H12": 0.04, "H13": 0.04, "H14": 0.09, "H15": 0.03, "H16": 0.01, "H17": 0.09, "H18": 0.12}, "mean_basin_volumes_Å3": {"C": 9.9, "H": 6.7, "O": 17.2, "N": 15.5}}, "structure": {"cell": {"a": 6.423, "b": 7.937, "c": 14.802, "alpha": 104.23, "beta": 94.86, "gamma": 109.53}, "sites": [["C", "2i", 0.0044, 0.3311, 0.1579], ["C", "2i", 0.0258, 0.29, 0.488], ["C", "2i", 0.0383, 1.0033, 0.2622], ["C", "2i", 0.0604, 0.1714, 0.1502], ["C", "2i", 0.1024, 0.454, 0.1075], ["C", "2i", 0.1099, 0.1323, 0.6951], ["C", "2i", 0.141, 0.2694, 0.5747], ["C", "2i", 0.1553, 0.6329, 0.7789], ["C", "2i", 0.2097, 0.1345, 0.0909], ["C", "2i", 0.2243, 0.8028, 0.5377], ["C", "2i", 0.2497, 0.4191, 0.0484], ["C", "2i", 0.2649, 0.9618, 0.0775], ["C", "2i", 0.2836, 0.0838, 0.3031], ["C", "2i", 0.3006, 0.26, 0.0402], ["C", "2i", 0.3399, 0.2253, 0.7324], ["C", "2i", 0.3715, 0.3651, 0.6059], ["C", "2i", 0.4717, 0.3425, 0.6867], ["H", "2i", 0.0588, 0.5766, 0.1137], ["H", "2i", 0.0808, 0.5976, 0.7042], ["H", "2i", 0.1259, 0.8463, 0.0863], ["H", "2i", 0.204, 0.5194, 0.7898], ["H", "2i", 0.2792, 0.9492, 0.539], ["H", "2i", 0.2806, 0.7886, 0.6059], ["H", "2i", 0.2992, 0.9187, 0.0063], ["H", "2i", 0.3087, 0.1288, 0.3802], ["H", "2i", 0.3065, 0.7582, 0.7927], ["H", "2i", 0.2988, 0.7351, 0.4832], ["H", "2i", 0.319, 0.5128, 0.007], ["H", "2i", 0.3708, 0.2008, 0.2772], ["H", "2i", 0.357, -0.0234, 0.2845], ["H", "2i", 0.3501, 0.5831, 0.2859], ["H", "2i", 0.4088, 0.2276, -0.0083], ["H", "2i", 0.4139, 0.9846, 0.1279], ["H", "2i", 0.4095, 0.2041, 0.796], ["H", "2i", 0.4686, 0.4557, 0.5682], ["O", "2i", 0.1363, 0.3814, 0.4413], ["N", "2i", 0.0125, 0.1562, 0.6184], ["N", "2i", 0.057, 0.9547, 0.8038]], "relaxed_in": "r²SCAN+rVV10", "starting_structure": "a measured one from the Crystallography Open Database"}, "ground_state": {"method": "r²SCAN+rVV10", "program": "our DFT code", "energy_above_hull_meV_per_atom": 165, "magnetic_order": "none"}, "notes_on_the_results": {"notes": ["The remaining notes are on the crystal's structure and ground state.", "Its volume ends 8% smaller and its cell's c ends 8% shorter than in the measured structure from which it began. The calculation leaves out thermal and zero-point expansion."]}, "run_times": {"this_property": ["Our DFT code, r²SCAN+rVV10 single point with Bader charges (76 atoms, 72 k-points): 75 s on 16 vCPUs (Intel Xeon)."]}}